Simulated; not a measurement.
{"formula": "Sr3Ir2O9", "space_group": "R-3c", "property": "altermagnetism and spin splitting", "method": {"name": "r²SCAN", "program": "dft", "known_error": "Its classing of a given order agreed with a second analysis for all 137 antiferromagnets in our tests, so it is as sure as the calculated order and structure."}, "notes": ["The values leave out spin–orbit coupling.", "The remaining notes are on the crystal's structure and ground state.", "With spin–orbit coupling a gap in r²SCAN is usually too narrow, so it needn't be nearer the real one than the gap without.", "The magnetic orders were compared without spin–orbit coupling, which is strong on Ir, and can change which is lowest.", "r²SCAN can choose the wrong magnetic order, or give one to a crystal that really has none."], "caution": "The crystal's structure or ground state is in some doubt; see the notes after the results.", "values": {"is_altermagnet": false, "largest_spin_moment_within_a_sphere_μB": 0.93, "best_other_order_less_best_altermagnet_meV_per_magnetic_atom": -58}, "structure": {"cell": {"a": 9.658, "c": 13.531}, "sites": [["Sr", "18e", 0.3347, 0, 0.25], ["Ir", "12c", 0, 0, 0.1472], ["O", "18e", 0.8452, 0, 0.25], ["O", "36f", 0.0022, 0.1707, 0.416]], "relaxed_in": "r²SCAN", "starting_structure": "a calculated one from the Alexandria database"}, "ground_state": {"method": "r²SCAN", "program": "dft", "energy_above_hull_meV_per_atom": 26, "magnetic_order": "antiferromagnetic"}, "notes_on_the_results": {"notes": ["In the calculated order, spins are opposed in all of the Ir–Ir pairs at 2.78 Å and in all at 3.98 Å. The real crystal's pattern can be another.", "It isn't an altermagnet, since an inversion takes one spin's atoms to the other's, which makes the two spins' bands the same at every k-point. Of the orders that were searched, the best altermagnet lies 58 meV per Ir higher. That compares the best order of each sort on the structure and k-points of the search's rougher runs, and so leaves out what each gains by relaxing.", "The remaining notes are on the crystal's structure and ground state.", "The crystal lies 26 meV per atom above another structure of this formula, one from our own calculations in space group Cm.", "Without a U, the gap in r²SCAN of a compound with moments on an open d shell can be several times too narrow."]}}